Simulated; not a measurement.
{"property": "hyperfine couplings of a paramagnetic defect, as ESR and ENDOR would see them", "host": "monoclinic HfO₂", "formula": "HfO2", "defect": "Lu on a site of Hf next to S on a site of O", "symbol": "Lu_Hf–S_O", "charge": 0, "spin_S": "1/2", "lies_on": "site 2 of O's 2 kinds (3 Hf at a mean 2.08 Å in the crystal)", "method": "Every coupling is calculated by DFT, and not measured, in the plane-wave PAW program VASP 6.6.1 (a patched build), with the tensors as in Szász, Hornos, Marsman and Gali (Phys. Rev. B 88, 075202). Each is under its method's name: the screened hybrid HSE06; DD-PBE0, an unscreened hybrid with a share of 1/ε∞ = 0.22 of exact exchange (with ε∞ from r²SCAN in our DFT code); the meta-GGA r²SCAN; or the GGA PBEsol. With less exact exchange a trapped carrier tends to spread further. The cell has 144 sites, on r²SCAN's lattice from our DFT code, with the Γ point alone, a cutoff of 400 eV and the PAW files Hf_sv, Lu, O and S_GW. The starting structure and the spin came from an earlier search over sites, shapes and spins, in r²SCAN and HSE06 in our DFT code. HSE06 relaxed it at that spin, aiming at forces under 0.05 eV/Å. Each method was then made self-consistent at that one structure and spin, from HSE06's orbitals. The contact term includes VASP's perturbative term for the core's polarisation at O, which VASP finds with a GGA's potential in every method. It leaves out the frozen core's polarisation at Hf, Lu and S. No quadrupole coupling is given for Lu and Hf, as the field gradient there depends too much on the PAW file or on spin–orbit coupling. The calculation is scalar-relativistic, with no spin–orbit coupling, and so has no g shift and no orbital term. It has no vibrations either. Nuclear spins, moments and abundances are from EasySpin's table, after Stone (IAEA INDC(NDS)-0658 and 0650).", "lab_check": "For nuclei other than transition-metal guests' own, the method passed its check against 73 measured couplings of 45 centres: HSE06's median error in a coupling's size was 7%, with 65 within 30%. DD-PBE0's was 7%, r²SCAN's 10% and PBEsol's 19%. HSE06's median error in 16 measured quadrupole couplings' sizes was 8%, and 58 of 71 centres had the point group of their source's model. Signs weren't checked, and many of the measured values were read from abstracts or from others' tables. Another 8 measured centres have no finished calculation.", "known_error": "In tests in HSE06 on a few centres, the largest coupling of the atom with the most spin changed by up to 7% in a cell twice as large (5 centres, in SiC, AlN, Si₃N₄ and HfO₂), by up to 3% with a higher cutoff and finer grids (9 centres), and by under 1% when relaxed further (10). In the first two of those tests, weaker couplings changed by up to 11% and 6%. All of those were at the Γ point. For five more centres in smaller cells of InGaZnO₄, In₂O₃ and ZnO, three of them at a mean-value point, the higher cutoff and finer grids changed none by over 4%. In narrower gaps the spin reaches further, and the errors are larger: for Se⁺ in Si, in PBEsol, 512 sites on a mesh changed the nearest Si's coupling by about 20%, and a weaker one by over a factor of two. Each PAW file was tested on a few small radicals or free ions, against all-electron X2C in PySCF in the same functional, with the coupling's operator by our own code. Each isotope below has VASP's error in a for the worst test with s-like spin, and for the worst with pure p or d spin, whose a comes from polarisation alone, where there was such a test. Those errors are percentages of the all-electron HSE06 value, and a positive one lies on the side away from zero. With p or d spin, much of r²SCAN's and PBEsol's difference from HSE06 in a is this error in the core's treatment, so b and the atoms' spins compare the functionals more fairly. The field gradients weren't tested in that way. Quadrupole couplings of B, Zn, Ga, Ge and In may be somewhat off. Searching 61 defects again, with three times the random moves, found a lower state at 7 of their 183 stable charges (4%).", "definitions": "Couplings are for H = S·A·I, with the state's whole spin S, and include the sign of the isotope's magnetic moment. The isotropic part a is the contact term. The axial part b is half of the dipolar principal value of largest size, so an axial tensor has a + 2b along its axis and a − b across it. At g = 2, 28.0 MHz splits a line by 1 mT. Vzz is the electric field gradient's principal value of largest size, and η is |Vxx − Vyy|/|Vzz|. In the methods other than HSE06, b and Vzz are from the principal values whose axes lie nearest to HSE06's. An atom's spin is the net spin, in electrons, of all the space that is nearer to it than to any other atom, so a vacancy's is shared among its neighbours. The parts by angular momentum are those within its PAW sphere, which misses much of a diffuse orbital and can take in some of a neighbour's. Places are in Å from the defect's middle. They and the axes are in the Cartesian frame of the primitive cell below. A small v is a vacancy.", "notes": ["In the search this charge was never the lowest, at any Fermi level in the gap, so it would be seen only out of equilibrium, as after light or irradiation.", "A list of an atom's neighbours stops at twelve, so more can lie within its range of lengths."], "structure_in_HSE06": {"in_words": "One S lies between the sites, with 8 O at 2.35 to 3.00 Å, 3 Hf at 2.44 to 2.76 Å and 1 Lu at 2.89 Å. One Lu lies on a 7-fold site of Hf, with 6 O at 2.14 to 2.31 Å and 1 S at 2.89 Å. A 3-fold site of O is empty, 1.02 Å from the S and 2.20 Å from the Lu. Those two atoms are 2.89 Å apart.", "atoms_as_element_x_y_z_spin": ["S 0.08 -0.05 1.24 0.56", "Lu -0.42 -0.33 -1.59 0.02", "O 0.78 1.32 -2.23 0.00", "O 1.46 -1.33 -1.18 0.02", "O -1.10 -1.80 -3.03 0.00", "O -1.97 0.96 -0.50 0.00", "O -1.53 -1.88 -0.32 0.04", "O -1.58 0.80 -3.23 0.00", "Hf -1.03 2.11 1.11 0.01", "O -0.19 1.41 3.06 0.28", "Hf 2.34 -0.81 0.64 0.00", "O 1.06 -2.42 1.26 0.03", "O 0.86 2.93 1.28 0.00", "Hf -1.27 -0.28 3.64 -0.01", "O -2.50 0.82 2.09 0.00", "O -1.97 -1.77 2.28 0.00", "O 2.77 0.75 2.04 0.01"]}, "spin_on_all_atoms_by_element": {"HSE06": {"Hf": 0.0, "Lu": 0.02, "O": 0.42, "S": 0.56}, "DD-PBE0": {"Hf": 0.0, "Lu": 0.02, "O": 0.42, "S": 0.56}, "r²SCAN": {"Hf": 0.0, "Lu": 0.02, "O": 0.44, "S": 0.54}, "PBEsol": {"Hf": 0.02, "Lu": 0.02, "O": 0.46, "S": 0.5}}, "isotopes": {"³³S": {"I": "3/2", "γ/2π_MHz/T": 3.272, "Q_barn": -0.0678, "natural_abundance_percent": 0.76, "tests_on_radicals": {"with s-like spin": {"all_electron_a_in_HSE06_MHz": 230, "VASP's_error_percent": {"HSE06": 1, "r²SCAN": -3, "PBEsol": 3}}, "with pure p spin": {"all_electron_a_in_HSE06_MHz": 34.3, "VASP's_error_percent": {"HSE06": -1, "r²SCAN": -18, "PBEsol": 18}}, "VASP's_error_in_b_in_HSE06_percent": 0}}, "¹⁷⁵Lu": {"I": "7/2", "γ/2π_MHz/T": 4.862, "Q_barn": 3.49, "natural_abundance_percent": 97.41, "tests_on_radicals": {"with pure d spin": "none", "with s-like spin": {"all_electron_a_in_HSE06_MHz": 5765, "VASP's_error_percent": {"HSE06": 9, "r²SCAN": 11, "PBEsol": 10}}, "VASP's_error_in_b_in_HSE06_percent": 13}}, "¹⁷O": {"I": "5/2", "γ/2π_MHz/T": -5.774, "Q_barn": -0.0256, "natural_abundance_percent": 0.038, "tests_on_radicals": {"with s-like spin": {"all_electron_a_in_HSE06_MHz": -275, "VASP's_error_percent": {"HSE06": 3, "r²SCAN": 15, "PBEsol": 6}}, "with pure p spin": {"all_electron_a_in_HSE06_MHz": -58.8, "VASP's_error_percent": {"HSE06": 5, "r²SCAN": 69, "PBEsol": 19}}, "VASP's_error_in_b_in_HSE06_percent": 2}}, "¹⁷⁷Hf": {"I": "7/2", "γ/2π_MHz/T": 1.728, "Q_barn": 3.37, "natural_abundance_percent": 18.6, "tests_on_radicals": {"with pure d spin": "none", "with s-like spin": {"all_electron_a_in_HSE06_MHz": 511, "VASP's_error_percent": {"HSE06": 10, "r²SCAN": 10, "PBEsol": 12}}, "VASP's_error_in_b_in_HSE06_percent": -7}}}, "about_the_shells": "No symmetry was imposed on the runs. The approximate point group has those of the crystal's operations that keep the nearby atoms within 0.07 Å (0.2 Å in a flexible network, if its bonds match), and the main spins and their couplings within 15%, in HSE06 or on a mesh if one was run. Spins and tensors are averaged over it, since the supercell and its k-point often have less symmetry than the defect. Where they split like nuclei by more than that, the group found is too low. A shell is the nuclei of one element that lie about as far from the defect's middle and whose principal values match within about 5% of the largest, by symmetry or by chance. Its values are their mean, and its place, neighbours and axis are those of one of them. Only the defect's own atoms, those with the most spin and the most strongly coupled are given, and none that lies nearly as close to the defect's image in the next cell. The values are for one frozen structure, whose spin can be gathered on fewer atoms than ESR finds. A real centre that hops or tunnels between like distortions shows their average, and one on another of the host's sites may differ.", "approximate_point_group": "C1", "shells": [{"nucleus": "³³S", "count": 1, "role": "the defect's own and the one with the most spin in HSE06", "place_Å": "0.08 -0.05 1.24", "neighbours": "2 O at 2.35 to 2.57 Å, 3 Hf at 2.44 to 2.76 Å and 1 Lu at 2.89 Å", "spin_on_each_atom": {"HSE06": 0.56, "DD-PBE0": 0.556, "r²SCAN": 0.539, "PBEsol": 0.503}, "spin_in_its_sphere_in_HSE06": {"s": 0.014, "p": 0.369, "d": 0.004}, "isotropic_a_MHz": {"HSE06": 29.2, "DD-PBE0": 26.4, "r²SCAN": 51.4, "PBEsol": 27.3}, "axial_b_MHz": {"HSE06": 60.2, "DD-PBE0": 59.7, "r²SCAN": 57.5, "PBEsol": 53.7}, "principal_values_in_HSE06_MHz": [149, -31.2, -30.7], "axis_of_b_in_HSE06": "0.24 0.69 0.69", "quadrupole_coupling_eQVzz/h_MHz": {"HSE06": -31.6, "DD-PBE0": -31.4, "r²SCAN": -29.4, "PBEsol": -27.9}, "η_in_HSE06": 0.14}, {"nucleus": "¹⁷⁵Lu", "count": 1, "role": "the defect's own", "place_Å": "-0.42 -0.33 -1.59", "from_the_nearest_atom_with_the_most_spin_Å": 2.89, "neighbours": "6 O at 2.14 to 2.31 Å and 1 S at 2.89 Å", "spin_on_each_atom": {"HSE06": 0.021, "DD-PBE0": 0.021, "r²SCAN": 0.022, "PBEsol": 0.024}, "spin_in_its_sphere_in_HSE06": {"s": 0.001, "p": 0.002, "d": 0.01, "f": 0.004}, "isotropic_a_MHz": {"HSE06": 18.2, "DD-PBE0": 18.3, "r²SCAN": 25.8, "PBEsol": 19.4}, "axial_b_MHz": {"HSE06": 8.66, "DD-PBE0": 8.68, "r²SCAN": 9.22, "PBEsol": 8.64}, "principal_values_in_HSE06_MHz": [35.6, 9.87, 9.29], "axis_of_b_in_HSE06": "0.26 0.24 0.93"}, {"nucleus": "¹⁷O", "count": 1, "place_Å": "-0.19 1.41 3.06", "from_the_nearest_atom_with_the_most_spin_Å": 2.35, "neighbours": "3 Hf at 2.06 to 2.23 Å and 1 S at 2.35 Å", "spin_on_each_atom": {"HSE06": 0.276, "DD-PBE0": 0.275, "r²SCAN": 0.269, "PBEsol": 0.258}, "spin_in_its_sphere_in_HSE06": {"s": 0.008, "p": 0.24}, "isotropic_a_MHz": {"HSE06": -55.1, "DD-PBE0": -52.6, "r²SCAN": -65.1, "PBEsol": -36.5}, "core's_part_of_a_in_HSE06_MHz": 39.9, "axial_b_MHz": {"HSE06": -46.5, "DD-PBE0": -46.1, "r²SCAN": -45.0, "PBEsol": -41.0}, "principal_values_in_HSE06_MHz": [-148, -9.04, -8.25], "axis_of_b_in_HSE06": "-0.27 0.60 0.75", "quadrupole_coupling_eQVzz/h_MHz": {"HSE06": -3.11, "DD-PBE0": -3.1, "r²SCAN": -3.02, "PBEsol": -2.79}, "η_in_HSE06": 0.3}, {"nucleus": "¹⁷O", "count": 1, "place_Å": "-1.53 -1.88 -0.32", "from_the_nearest_atom_with_the_most_spin_Å": 2.89, "neighbours": "3 Hf at 2.12 to 2.24 Å and 1 Lu at 2.29 Å", "spin_on_each_atom": {"HSE06": 0.042, "DD-PBE0": 0.042, "r²SCAN": 0.045, "PBEsol": 0.049}, "spin_in_its_sphere_in_HSE06": {"s": 0.002, "p": 0.031}, "isotropic_a_MHz": {"HSE06": -14.9, "DD-PBE0": -14.6, "r²SCAN": -17.1, "PBEsol": -12.2}, "core's_part_of_a_in_HSE06_MHz": 5.07, "axial_b_MHz": {"HSE06": -6.28, "DD-PBE0": -6.36, "r²SCAN": -6.96, "PBEsol": -7.08}, "principal_values_in_HSE06_MHz": [-27.5, -8.68, -8.63], "axis_of_b_in_HSE06": "0.59 0.66 0.46", "quadrupole_coupling_eQVzz/h_MHz": {"HSE06": 0.27, "DD-PBE0": 0.28, "r²SCAN": 0.34, "PBEsol": 0.36}, "η_in_HSE06": 0.73}, {"nucleus": "¹⁷O", "count": 1, "place_Å": "1.06 -2.42 1.26", "from_the_nearest_atom_with_the_most_spin_Å": 2.57, "neighbours": "3 Hf at 2.08 to 2.15 Å", "spin_on_each_atom": {"HSE06": 0.029, "DD-PBE0": 0.03, "r²SCAN": 0.033, "PBEsol": 0.038}, "spin_in_its_sphere_in_HSE06": {"s": 0.001, "p": 0.023}, "isotropic_a_MHz": {"HSE06": -7.13, "DD-PBE0": -6.92, "r²SCAN": -8.33, "PBEsol": -5.55}, "core's_part_of_a_in_HSE06_MHz": 3.89, "axial_b_MHz": {"HSE06": -4.99, "DD-PBE0": -5.08, "r²SCAN": -5.72, "PBEsol": -5.98}, "principal_values_in_HSE06_MHz": [-17.1, -2.27, -2.02], "axis_of_b_in_HSE06": "-0.57 0.77 -0.28", "quadrupole_coupling_eQVzz/h_MHz": {"HSE06": -1.39, "DD-PBE0": -1.36, "r²SCAN": -1.23, "PBEsol": -1.13}, "η_in_HSE06": 0.89}, {"nucleus": "¹⁷⁷Hf", "count": 1, "place_Å": "2.34 -0.81 0.64", "from_the_nearest_atom_with_the_most_spin_Å": 2.46, "neighbours": "6 O at 2.07 to 2.19 Å and 1 S at 2.46 Å", "spin_on_each_atom": {"HSE06": -0.001, "DD-PBE0": -0.001, "r²SCAN": -0.002, "PBEsol": 0.002}, "spin_in_its_sphere_in_HSE06": {"p": -0.001, "d": -0.002}, "isotropic_a_MHz": {"HSE06": -13.7, "DD-PBE0": -13.4, "r²SCAN": -16.6, "PBEsol": -10.6}, "axial_b_MHz": {"HSE06": -0.72, "DD-PBE0": -0.7, "r²SCAN": -0.85, "PBEsol": -0.5}, "principal_values_in_HSE06_MHz": [-15.1, -13.2, -12.7], "axis_of_b_in_HSE06": "0.77 -0.51 -0.37"}, {"nucleus": "¹⁷⁷Hf", "count": 1, "place_Å": "-1.03 2.11 1.11", "from_the_nearest_atom_with_the_most_spin_Å": 2.44, "neighbours": "6 O at 2.05 to 2.23 Å and 1 S at 2.44 Å", "spin_on_each_atom": {"HSE06": 0.01, "DD-PBE0": 0.011, "r²SCAN": 0.011, "PBEsol": 0.014}, "spin_in_its_sphere_in_HSE06": {"p": 0.001, "d": 0.006}, "isotropic_a_MHz": {"HSE06": 6.95, "DD-PBE0": 7.25, "r²SCAN": 7.64, "PBEsol": 8.72}, "axial_b_MHz": {"HSE06": 2.83, "DD-PBE0": 2.86, "r²SCAN": 2.8, "PBEsol": 3.0}, "principal_values_in_HSE06_MHz": [12.6, 4.49, 3.76], "axis_of_b_in_HSE06": "-0.45 0.86 0.26"}, {"nucleus": "¹⁷O", "count": 1, "place_Å": "1.46 -1.33 -1.18", "from_the_nearest_atom_with_the_most_spin_Å": 3.06, "neighbours": "2 Hf at 2.02 to 2.08 Å and 1 Lu at 2.17 Å", "spin_on_each_atom": {"HSE06": 0.021, "DD-PBE0": 0.021, "r²SCAN": 0.022, "PBEsol": 0.024}, "spin_in_its_sphere_in_HSE06": {"s": 0.001, "p": 0.014}, "isotropic_a_MHz": {"HSE06": -6.06, "DD-PBE0": -5.91, "r²SCAN": -7.19, "PBEsol": -4.98}, "core's_part_of_a_in_HSE06_MHz": 2.36, "axial_b_MHz": {"HSE06": -3.11, "DD-PBE0": -3.13, "r²SCAN": -3.38, "PBEsol": -3.42}, "principal_values_in_HSE06_MHz": [-12.3, -2.98, -2.92], "axis_of_b_in_HSE06": "-0.53 0.36 0.76", "quadrupole_coupling_eQVzz/h_MHz": {"HSE06": -1.25, "DD-PBE0": -1.23, "r²SCAN": -1.15, "PBEsol": -1.07}, "η_in_HSE06": 0.52}], "agreement_between_methods": {"about": "Each is against HSE06. The overlap is 1 − Σ|s − s′|/Σ(|s| + |s′|) over all atoms, and is 1 where their spins are the same. The counts and the mean are over the shells above that have a principal value of 5 MHz or more in HSE06, and the mean is of the changes' sizes, in the principal value whose axis lies nearest to that of HSE06's largest. DD-PBE0 has nearly HSE06's share of exact exchange in this host, so their agreement is little test.", "DD-PBE0": {"overlap_of_the_atoms'_spins": 0.99, "shells_with_the_same_sign_of_a": "8 of 8", "same_strongest_shell": true, "mean_change_in_the_largest_principal_value_percent": 1}, "r²SCAN": {"overlap_of_the_atoms'_spins": 0.97, "shells_with_the_same_sign_of_a": "8 of 8", "same_strongest_shell": true, "mean_change_in_the_largest_principal_value_percent": 13}, "PBEsol": {"overlap_of_the_atoms'_spins": 0.93, "shells_with_the_same_sign_of_a": "8 of 8", "same_strongest_shell": true, "mean_change_in_the_largest_principal_value_percent": 10}}, "host_crystal": {"space_group": "P2_1/c", "primitive_cell_Å": ["5.1136 0.0000 -0.0068", "0.0000 5.1816 0.0000", "-0.8647 0.0000 5.2237"], "supercell_matrix": [[-1, 2, -1], [1, 2, 1], [2, -1, -1]], "nearest_image_Å": 12.4}, "run_times": ["a rough start in PBEsol or PBEsol+U, an HSE06 relaxation, and the couplings in HSE06 and then in the three other methods, in VASP (144 atoms): 10,891 s on 16 vCPUs (Intel Xeon)."]}